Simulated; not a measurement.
{"material": "amorphous Ge₄₄Se₄₄Te₁₂", "nominal_atomic_percent": {"Ge": 44.0, "Se": 44.0, "Te": 12.0}, "how_its_cells_were_made": "A learned potential (a NEP) cooled 6 melts of about 100 atoms (starting temperature 1200 K) at 0.7 K/ps, under 0.3 GPa, and another, PET-MAD, annealed them. VASP, in r²SCAN+rVV10 without spin, then relaxed each glass's atoms and volume at 0 K. The melts were cooled under a load, which was chosen to bring six trial glasses near their measured densities. So fast a quench leaves more disorder than a real glass has, and the composition may really crystallise or unmix.", "cells": 6, "density": {"method": "The volume that VASP's r²SCAN+rVV10 gave after the learned potential's quench.", "known_error": "It was about 4% under the measured density in 32 chalcogenide glasses and films.", "g_per_cm3": 4.8}, "thermal_conductivity": {"method": "Calculated by the harmonic theory of Allen and Feldman, in r²SCAN+rVV10 without spin, by our plane-wave PAW DFT code. That relaxed each cell's atoms again at its volume, to 0.003 eV/Å, and found its force constants by perturbation theory, at 300 eV and Γ. They were interpolated to 4×4×4 wavevectors, with the long-ranged forces of the Born charges. Those forces are left out in cell 2, where the filled and empty levels at that k-point, which may be a defect's, lie within 0.5 eV, and the levels there are smeared by 0.05 eV. A mode's diffusivity sums its couplings to the others by the heat flux, and we gave that sum's delta function a Gaussian's standard deviation of 0.38 to 0.39 meV, which is four spacings of the lower half of the modes. The modes have Bose–Einstein statistics, and the structure is frozen at every temperature. Anharmonicity, the long free paths of sound waves, any electrons' heat and a film's interfaces are left out.", "known_error": "It usually reads low, and it failed its check on changes. For about 35 chalcogenide glasses and films at room temperature, it gave a median of about 0.75 of the measured value, and 0.6 to 1.15 for eight in ten. Most bulk selenides read about 0.7, as did Ge₂Sb₂Te₅, the best-measured film, while one laboratory's films and two Te-rich glasses mostly read high. It followed the changes among bulk Ge–Ga–Se glasses, but among like tellurides it did worse than assuming none. Other temperatures are unchecked, and many such glasses soften or crystallise below 600 K.", "numerical_tests": "In tests on about ten chalcogenide cells, another k-point moved the value at 300 K by up to 4%, and the recommended 500 eV by about 1% at most. Leaving out the Born charges' forces lowered it by 2 to 6%. VASP's force constants, with our own sum, gave 7% more in one cell. Twice the atoms moved GeSe₂'s by −1 ± 3%.", "at_300_k_w_per_m_k": 0.174, "its_standard_error_over_the_cells": 0.003, "by_cell_at_300_k_w_per_m_k": {"1": 0.172, "2": 0.182, "3": 0.176, "4": 0.158, "5": 0.18, "6": 0.175}, "thermal_diffusivity_at_300_k_mm2_per_s": 0.125, "by_temperature_w_per_m_k": {"100 K": 0.156, "150 K": 0.166, "200 K": 0.17, "250 K": 0.173, "300 K": 0.174, "400 K": 0.175, "500 K": 0.176, "600 K": 0.176}}, "minimum_thermal_conductivity": {"method": "Cahill and Pohl's formula, for comparison, with the speeds of sound from Voigt's averages of VASP's r²SCAN+rVV10 elastic constants. For those a learned potential proposed how the ions follow a strain.", "known_error": "It reads high. For about 35 chalcogenides, the value at 300 K was a median 1.3 times the measured one, and 1.1 to 2.1 for eight in ten. Such cells' Young's moduli average about 14% under the measured ones, so the speeds are probably a little low.", "longitudinal_and_transverse_speeds_km_per_s": [2.58, 1.41], "at_300_k_w_per_m_k": 0.32, "at_high_temperature_w_per_m_k": 0.32}, "thermodynamics": {"method": "Our harmonic sums over the same r²SCAN+rVV10 modes of our DFT code, at constant volume.", "known_error": "They weren't checked against measurements. They leave out anharmonicity, expansion, the glass transition and the configurational entropy.", "heat_capacity_j_per_g_k": {"100 K": 0.217, "150 K": 0.256, "200 K": 0.275, "250 K": 0.284, "300 K": 0.29, "400 K": 0.296, "500 K": 0.299, "600 K": 0.3}, "vibrational_entropy_at_300_k_j_per_k_and_mole_of_atoms": 41.2, "zero_point_energy_mev_per_atom": 25.6}, "vibrations": {"method": "Our sums over the same harmonic r²SCAN+rVV10 modes and Allen–Feldman diffusivities of our DFT code, with the cells pooled. A participation ratio is 1 where all atoms share a mode's energy equally.", "known_error": "They weren't checked against measurements. In four cells of various glasses, VASP's wavenumbers agreed within about 5 cm⁻¹ (root mean square). So small a cell describes the lowest band poorly, and overstates a localised mode's participation ratio.", "columns": ["per cent of the modes", "their mean diffusivity in mm²/s", "per cent of the conductivity at 300 K", "their mean participation ratio at Γ", "per cent of the infrared intensity at Γ, by the Born charges of cells 1, 3, 4, 5 and 6"], "by_wavenumber_per_cm": {"0 to 20": [1.6, 0.618, 8.1, 0.31, 0.3], "20 to 40": [7.1, 0.34, 20.3, 0.45, 1.6], "40 to 60": [10.7, 0.236, 21.1, 0.46, 2.5], "60 to 80": [11.9, 0.185, 18.3, 0.48, 4.2], "80 to 100": [11.3, 0.134, 12.5, 0.46, 6.4], "100 to 120": [8.3, 0.091, 6.2, 0.38, 5.8], "120 to 140": [5.3, 0.056, 2.4, 0.27, 5.2], "140 to 160": [4.8, 0.04, 1.5, 0.17, 8.6], "160 to 180": [6.5, 0.046, 2.4, 0.2, 10.5], "180 to 200": [6.4, 0.038, 1.9, 0.17, 10.5], "200 to 220": [5.6, 0.035, 1.5, 0.16, 9.3], "220 to 240": [5.7, 0.03, 1.3, 0.13, 12.3], "240 to 260": [5.0, 0.029, 1.1, 0.13, 8.3], "260 to 280": [4.6, 0.022, 0.7, 0.11, 5.6], "280 to 300": [3.8, 0.015, 0.4, 0.08, 6.7], "300 to 320": [1.3, 0.008, 0.1, 0.05, 2.1]}}, "dielectric_response": {"method": "Perturbation theory in r²SCAN+rVV10 by our DFT code, on one shifted k-point, with the ions' part from the harmonic modes at Γ. One soft mode can dominate that part in a cell, so these are medians over cells 1, 3, 4, 5 and 6.", "known_error": "These weren't checked against measurements, and defect levels in a quenched cell's gap can inflate them. In 99 chalcogenide cells the electronic constant was a median 6% above that of a method in VASP, and the static one 9%. In cells 1, 3, 4, 5 and 6, the program warned that the k-points may be too few for this response.", "electronic_dielectric_constant": 10.9, "static_dielectric_constant": 19.5, "mean_born_charges_e": {"Ge": 2.19, "Se": -1.81, "Te": -1.4}}, "run_times": ["r²SCAN+rVV10 relaxation, perturbation theory with a field and Allen–Feldman sums in our DFT code, 5 runs (100 atoms): 857 to 1,421 s each on 16 vCPUs (AMD EPYC, Intel Xeon).", "r²SCAN+rVV10 relaxation, perturbation theory and Allen–Feldman sums in our DFT code (100 atoms): 935 s on 16 vCPUs (AMD EPYC)."]}